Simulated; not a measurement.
{"formula": "YTiB4", "space_group": "P6/mmm", "property": "plasma frequency and Fermi velocity", "method": {"name": "r²SCAN", "program": "The DFT code and BoltzTraP2 26.3.1", "known_error": "In our tests on 28 metals, its plasma frequencies missed the measured ones by 13% in the median and were mostly too high, most of all in the magnets Fe and FeSn, at 1.7 and 2.6 times the measured."}, "notes": ["BoltzTraP2 interpolated the bands from 240 irreducible k-points. The sums over the Fermi surface are at 300 K, without spin–orbit coupling. The plasma frequency is Drude's, unscreened. All electrons are taken to have one mean free path λ, which isn't calculated. Correlations that make electrons heavier are left out."], "structure": {"cell": {"a": 3.132, "c": 7.179}, "sites": [["Y", "1a", 0, 0, 0], ["Ti", "1b", 0, 0, 0.5], ["B", "4h", "1/3", "2/3", 0.2804]], "relaxed_in": "r²SCAN", "starting_structure": "a calculated one, made by putting other elements into a structure from the Materials Project or the Crystallography Open Database and relaxing it with the learned potential PET-OMat"}, "values": {"plasma_frequency_eV": 5.3, "rms_fermi_velocity_1e5_m_per_s": 6.69, "resistivity_times_mean_free_path_1e-16_ohm_m2": 12.0, "lowest_plasma_frequency_eV": 4.72, "highest_plasma_frequency_eV": 5.56, "resistivity_times_mean_free_path_along_best_axis_1e-16_ohm_m2": 11.0, "resistivity_times_mean_free_path_along_worst_axis_1e-16_ohm_m2": 14.5}, "ground_state": {"method": "r²SCAN", "program": "dft", "energy_above_hull_meV_per_atom": 28, "magnetic_order": "none"}, "notes_on_the_results": {"notes": ["The plasma frequency is 5.56 eV in the ab plane and 4.72 along c, with a root mean square of 5.30. On their own k-mesh, these sums have 0.24 states per eV and atom at the Fermi level.", "The resistivity times λ is 11.0 × 10⁻¹⁶ Ω m² in the ab plane and 14.5 along c, with a harmonic mean of 12.0."]}, "run_times": {"this_property": ["r²SCAN single point with band energies, 3 runs (6 atoms, 1,014 k-points): from 6 s (bands at 108 k-points) to 9 s (bands at 320 k-points) on 4 vCPUs (AMD EPYC), summing to 22 s.", "BoltzTraP2, band interpolation and Boltzmann transport, 2 runs (6 atoms, 4 bands): 10 s (108 irreducible k-points) and 10 s (240 irreducible k-points) on 4 vCPUs (AMD EPYC).", "Together these used 2.8 vCPU-minutes."]}}